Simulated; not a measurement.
{"formula": "V4O7", "space_group": "P-1", "property": "sound speeds, the Debye temperature, and rough estimates of the thermal conductivity", "method": {"name": "Christoffel's equation for sound, starting from the crystal as relaxed in revPBE+D3", "program": "dft", "run_in": "revPBE+D3", "by_quantity": ["Debye temperature, longitudinal speed of sound, transverse speed of sound: revPBE+D3, from the elastic constants"], "in_general": "The elastic constants, from strained cells in the ground state's own method, give the speeds and the Debye temperature. Cahill's model gives the conductivity of a glass, and Slack's formula a rough one for the crystal, with no scattering calculated and the anharmonicity guessed from Poisson's ratio. In our test on 51 measured crystals, with r²SCAN's elastic constants, Slack's was typically off by a factor of 2.6, either way. The ground state's own program gives the stresses. Our own scripts fit the elastic constants to them, and apply the published formulas.", "caveats": ["The ground state's runs didn't search the filling of the open d or f shell, so a state of lower energy, perhaps with a gap, may have been missed."]}, "values": {"longitudinal_sound_speed_of_a_polycrystal_in_km/s": 8.18, "shear_sound_speed_of_a_polycrystal_in_km/s": 4.23, "Debye_mean_of_the_sound_speeds_in_km/s": 4.72, "highest_sound_speed_in_any_direction_in_km/s": 8.6, "lowest_sound_speed_in_any_direction_in_km/s": 3.42, "acoustic_impedance_of_a_polycrystal_in_MRayl": 39.1, "Debye_temperature_from_the_elastic_constants_in_K": 653, "least_lattice_thermal_conductivity_at_300_K_by_Cahill's_model_in_W/(m_K)": 1.47, "lattice_thermal_conductivity_at_300_K_by_Slack's_formula_in_W/(m_K)": null}, "structure": {"cell": {"a": 5.498, "b": 6.748, "c": 6.993, "alpha": 64.55, "beta": 70.79, "gamma": 75.32}, "sites": [["V", "2i", 0.1822, 0.1034, 0.259], ["V", "2i", 0.1872, 0.0937, 0.7617], ["V", "2i", 0.2805, 0.6292, 0.5844], ["V", "2i", 0.2904, 0.6283, 0.082], ["O", "2i", 0.0286, 0.1742, 0.0183], ["O", "2i", 0.0852, 0.3898, 0.2594], ["O", "2i", 0.1711, 0.7755, 0.2976], ["O", "2i", 0.2091, 0.9472, 0.5645], ["O", "2i", 0.3535, 0.3338, 0.5891], ["O", "2i", 0.3974, 0.5311, 0.8405], ["O", "2i", 0.4712, 0.8974, 0.864]], "relaxed_in": "revPBE+D3", "starting_structure": "a measured one from the Crystallography Open Database"}, "notes_on_the_results": {"notes": ["Sound, from the elastic constants by the DFT code's revPBE+D3: in a polycrystal 8.18 km/s lengthwise and 4.23 in shear, from a bulk modulus of 206 GPa, a shear modulus of 85.7 GPa and a density of 4.78 g/cm³. Its acoustic impedance is 39.1 MRayl.", "The three waves' speeds in km/s are 7.68, 4.78 and 4.12 along a; 8.10, 4.52 and 4.04 along b; 8.43, 4.50 and 3.65 along c. Over all directions they range from 3.42 to 8.60.", "Debye temperature: 653 K, from a mean speed of 4.72 km/s, which is over the single crystal's directions and weights the slowest waves most.", "Cahill's model gives 1.47 W/(m K) at 300 K for the conductivity that its lattice would have as a glass, which is roughly the least that it could have.", "In revPBE+D3 it is a metal, whose electrons carry and scatter heat, so Slack's estimate is left out."]}, "run_times": {"this_calculation": ["revPBE+D3 relaxation in a fixed cell for the elastic constants, 13 runs (22 atoms, 576 k-points, spin-polarised): from 2.7 min (4 steps) to 13 min (8 steps) on 16 vCPUs, summing to 1.8 h."]}}